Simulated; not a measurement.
{"formula": "BaCaMgBi2", "space_group": "Cmc2_1", "property": "band gap", "method": {"name": "HSE06, without phonons or spin–orbit coupling, but for the values that name the coupling", "program": "dft", "known_error": "In our tests on 56 compounds of Tl, Pb or Bi, HSE06 without spin–orbit coupling missed the measured gap by 0.5 eV on average, and was usually too wide."}, "notes": ["HSE06's band edges were sought on its k-mesh, at points where the ground state's bands lie at or near their edges, and where its own levels pointed to a narrower gap. So a place that symmetry doesn't fix is usually taken from those bands, and is only rough.", "The change that spin–orbit coupling makes to the gap is from HSE06 made self-consistent with it.", "The gap with the coupling is the one to compare with measurement.", "In our tests on 16 gaps under 4 eV, HSE06 with the coupling was 0.2 eV narrower than measured on average, and it can be 1 eV narrower in an ionic crystal.", "Coordinates of k are in the reciprocal axes of the conventional cell."], "caution": "Some of these results are doubtful; see the notes after them.", "structure": {"cell": {"a": 4.859, "b": 18.966, "c": 7.509}, "sites": [["Ba", "4a", 0, 0.1978, 0], ["Ca", "4a", 0, 0.0195, 0.2917], ["Mg", "4a", 0, 0.4067, 0.1185], ["Bi", "4a", 0, 0.1655, 0.5151], ["Bi", "4a", 0, 0.4406, 0.5102]], "relaxed_in": "r²SCAN+rVV10", "starting_structure": "a calculated one from the Open Quantum Materials Database"}, "values": {"band_gap_eV": 0.6, "gap_type": "indirect", "valence_top_at": "Γ", "conduction_bottom_at": "zone-boundary point k = (0, 1, 0)", "least_direct_gap_eV": 0.91, "least_direct_gap_at": "near k = (0, 0.48, 0)", "band_gap_with_spin_orbit_eV": 0.11, "least_direct_gap_with_spin_orbit_eV": 0.49}, "ground_state": {"method": "r²SCAN+rVV10", "program": "dft", "energy_above_hull_meV_per_atom": 0, "band_gap_eV": 0.47, "band_gap_with_spin_orbit_eV": 0.0, "magnetic_order": "none"}, "notes_on_the_results": {"notes": ["In so narrow a gap the coupling may have inverted the bands, which this calculation doesn't check."]}, "run_times": {"this_property": ["HSE06 single point with band energies, 2 runs (10 atoms, bands at 2 k-points): 27 s (36 k-points) and 46 s (48 k-points) on 16 vCPUs (AMD EPYC).", "HSE06+SOC single point with band energies, 4 runs (10 atoms, 36 k-points): from 3.4 min (bands at 2 k-points) to 4.8 min (bands at 10 k-points) on 32 vCPUs (AMD EPYC), summing to 17 min.", "Together these used 9.5 vCPU-hours."]}}